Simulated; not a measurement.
{"formula": "Ag4PbP10", "space_group": "R3m", "property": "relaxed structure and formation energy", "method": {"name": "r²SCAN", "program": "dft", "known_error": "On compounds other than oxides and halides in our tests, it missed measured formation enthalpies by 0.06 eV per atom and volumes by 1.6% on average. Its competing phases and elements may have used any of our builds. Put on one zero, their energies agreed within 0.13 meV per atom in nine of ten, but about one magnetic run in fifty ended in another state."}, "notes": ["A learned potential took the relaxation's first steps, and DFT finished it. No distortion of lower symmetry was looked for, except any that an order of spins or orbitals brings, so the crystal may be unstable against one.", "The values with spin–orbit coupling rest on a further run, with no atom moved. All the others leave it out.", "The hull is built from a list of measured and predicted phases of these elements, in the same method. Most of those were relaxed by a learned potential and then loosely by DFT, which in a few left the potential's cell as it was.", "In our tests the cohesive energies of 22 transition metals missed by 0.4 eV per atom on average, and a compound carries its elements' errors in proportion.", "Without spin–orbit coupling, which lowers free atoms of Tl, Pb, Bi and Po, the cohesive energy is too high.", "A label such as Ag1 counts that element's sites, in the structure's order.", "The formation energy is relative to fcc Ag, fcc Pb and black P (measured enthalpies usually start from red P or else from white P, which lies higher).", "Our list of phases has no other structure of this formula, so none was compared."], "caution": "Some of these results are doubtful; see the notes after them.", "structure": {"cell": {"a": 7.629, "c": 18.952}, "sites": [["Ag", "3a", 0, 0, 0], ["Ag", "9b", 0.1618, 0.8382, 0.2113], ["Pb", "3a", 0, 0, 0.4273], ["P", "3a", 0, 0, 0.8679], ["P", "9b", 0.1548, 0.8452, 0.8287], ["P", "9b", 0.1568, 0.8432, 0.7134], ["P", "9b", 0.1779, 0.8221, 0.34]], "relaxed_in": "r²SCAN", "before_relaxation": {"source": "a calculated one, made by putting other elements into a structure from the Materials Project or the Crystallography Open Database and relaxing it with the learned potential PET-OMat", "space_group": "R3m", "cell": {"a": 7.706, "c": 19.123}, "sites": [["Ag", "3a", 0, 0, 0], ["Ag", "9b", 0.1574, 0.8426, 0.2121], ["Pb", "3a", 0, 0, 0.4257], ["P", "3a", 0, 0, 0.8677], ["P", "9b", 0.1539, 0.8461, 0.8281], ["P", "9b", 0.1562, 0.8438, 0.7134], ["P", "9b", 0.1782, 0.8218, 0.3406]]}}, "values": {"formation_energy_eV_per_atom": -0.072, "energy_above_hull_meV_per_atom": 0, "cohesive_energy_eV_per_atom": 3.28, "band_gap_eV": 0.42, "gap_is_direct": false, "least_direct_gap_eV": 1.01, "density_g_per_cm3": 4.95, "volume_Å3_per_atom": 21.23, "magnetic_order": "none", "formation_energy_with_spin_orbit_eV_per_atom": -0.064, "band_gap_with_spin_orbit_eV": 0.35, "least_direct_gap_with_spin_orbit_eV": 0.94, "dimensions_of_bonding": 3, "is_polar": true, "nearest_neighbours_Å": {"P–P": 2.18, "Ag–P": 2.44, "Pb–P": 2.87}, "neighbours": {"Ag1": "4 P at 2.50 Å [AgP₄ tetrahedron]", "Ag2": "3 P (2 at 2.44 and 1 at 2.45 Å) and 1 Pb at 3.18 Å [AgP₃, with angles of 114 and 115°]", "Pb": "3 P at 2.87 Å and 3 Ag at 3.18 Å", "P1 and P3": "3 P at 2.18 to 2.20 Å and 1 Ag at 2.50 Å", "P2": "2 P at 2.18 and 2.19 Å (111° apart) and 2 Ag at 2.44 Å", "P4": "2 P at 2.20 Å (109° apart), 1 Ag at 2.45 Å and 1 Pb at 2.87 Å"}, "shortest_distances_of_other_pairs_Å": {"Ag–Ag": 3.7}, "lowest_mixture_of_other_formulas": [{"formula": "Ag3PbP7", "space_group": "P2_1/m", "share_of_atoms": 0.733, "formation_energy_eV_per_atom": -0.055, "structure_is_by_analogy": true}, {"formula": "Ag3P11", "space_group": "Cm", "share_of_atoms": 0.255, "formation_energy_eV_per_atom": -0.06, "structure_is_from": "the Materials Project"}, {"formula": "Ag", "share_of_atoms": 0.012}], "energy_above_that_mixture_meV_per_atom": -17}, "notes_on_the_results": {"notes": ["With a gap as narrow as this crystal's, r²SCAN can put the wrong valley lowest, as it does in Ge.", "Through its 4 P, Ag1 shares no corner. Through its 3 P, Ag2 shares corners with 2 Ag (Ag–P–Ag 99°) and 1 Pb. Through its 3 P, Pb shares corners with 3 Ag.", "The relaxed crystal is itself among the listed phases, one built by analogy with a form of Cu₄SnP₁₀.", "No moments survive from a start with parallel spins.", "The band gap is indirect, from Γ to the zone-boundary point k = (0, 0, 1.5). The least direct gap lies at the zone-boundary point k = (0, 0, 1.5). Here k is in the reciprocal axes of the conventional cell.", "In r²SCAN, a gap as narrow as this crystal's is often half the real one, or less."]}, "run_times": {"relaxation_and_ground_state": ["r²SCAN single point, 4 runs (15 atoms): from 15 s (50 k-points) to 29 s (5×5×5 k-mesh) on 4 vCPUs (Intel Xeon), summing to 91 s.", "r²SCAN relaxation (15 atoms, 4×4×4 k-mesh, 6 steps): 15 s on 16 vCPUs (Intel Xeon).", "r²SCAN single point with band energies (15 atoms, 4×4×4 k-mesh, bands at 61 k-points): 8 s on 16 vCPUs (AMD EPYC).", "r²SCAN single point with band energies, 2 runs (15 atoms, 4×4×4 k-mesh): 30 s (bands at 7 k-points) and 32 s (bands at 25 k-points) on 4 vCPUs (Intel Xeon).", "r²SCAN+SOC single point with band energies (15 atoms, 50 k-points, bands at 6 k-points): 20 s on 16 vCPUs (Intel Xeon).", "Together these used 22 vCPU-minutes."]}}